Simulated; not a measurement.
{"formula": "Ta4WMn", "space_group": "P4/mmm", "property": "optical response and colour of a metal", "method": {"name": "r²SCAN", "program": "dft", "known_error": "In our tests on 21 metals, its reflectance near 633 nm missed the measured one by 4 percentage points in the median, but by 19 to 28 in copper, TiN and AuAl₂, and in an earlier test by 38 in VN."}, "notes": ["The spectrum is that of independent particles, without local fields or spin–orbit coupling. The free electrons' damping isn't calculated, but taken as 0.1 eV. The transitions between bands are smeared by 0.1 eV, and their lifetimes, which would smooth peaks and dips, are left out.", "A reflectance is a flat surface's at normal incidence, and the colour is that of its mirror reflection in daylight. They and ε are means over polarisations. The film is free-standing and has that mean ε, and the sunlight is AM1.5G. The sphere is far smaller than the wavelength, and a value for a range is a mean over photon energy.", "The lowest plasmon is taken as the first energy at which ε₁ rises through zero with an ε₂ under 2, or under 5 if that zero is sharp. The strongest peak of energy loss can lie far higher. Over 8 eV ε₁ often grazes zero, so the plasmon can be many eV wide, and another zero could have counted. Its energy hasn't been tested against measurement."], "structure": {"cell": {"a": 3.166, "c": 9.799}, "sites": [["Ta", "2g", 0, 0, 0.3485], ["Ta", "2h", 0.5, 0.5, 0.1645], ["W", "1a", 0, 0, 0], ["Mn", "1d", 0.5, 0.5, 0.5]], "relaxed_in": "r²SCAN", "starting_structure": "a calculated one from the Alexandria database"}, "values": {"unscreened_plasma_energy_of_free_electrons_eV": 5.9, "least_unscreened_plasma_energy_over_polarisations_eV": 4.26, "polarisation_of_plasmon_and_onset": "across c", "lowest_plasmon_eV": 22.45, "interband_onset_eV": null, "reflectance_percent": {"450 nm": 57, "550 nm": 58, "633 nm": 57, "650 nm": 57}, "permittivity_at_633_nm": {"ε1": 3.5, "ε2": 27}, "interband_ε2": {"0.5 eV": 50, "0.75 eV": 29, "1 eV": 27, "1.25 eV": 30, "1.5 eV": 32, "2 eV": 27, "3 eV": 21, "5 eV": 15}, "colour_CIELAB": {"L*": 80, "a*": -1, "b*": 1, "C*": 1}, "sunlight_absorbed_by_an_opaque_piece_percent": 38, "daylight_through_a_10_nm_film_percent": 16, "width_of_hyperbolic_range_eV": 0.0, "absorption_of_a_small_sphere_in_water_um2_per_um3": {"400 to 700 nm": 10, "700 to 1350 nm": 4.5}, "mean_interband_ε2_from_800_to_2500_nm": 31}, "ground_state": {"method": "r²SCAN", "program": "dft", "energy_above_hull_meV_per_atom": 29, "magnetic_order": "none"}, "notes_on_the_results": {"notes": ["The free electrons' plasma energy is 5.90 eV (6.6 across c and 4.3 along c). The plasmon is given for light polarised across c, where the crystal conducts best. That polarisation's ε₁ first rises through zero at 1.25 eV, but with an ε₂ of 27 that is too damped to count as a plasmon. The lowest zero that is sharp, or has little loss, is the plasmon at 22.45 eV.", "Up to 8 eV, the mean ε₂ of the transitions between bands has local peaks of 33 at 1.4 eV and 16 at 4.8 eV. For light polarised across c, the ε₂ of the transitions between bands is already over 1 at 0.3 eV, the lowest energy that is looked at, so no onset is given. A clear window, in which it stays under 1 just above the plasmon, is looked for only where the plasmon lies under 5 eV.", "At 633 nm, depending on the polarisation, it reflects 56% across c and 59% along c, a contrast of 3 points.", "Between 0.5 and 5 eV, a small sphere of it in water absorbs with its most prominent peak at 4.32 eV, where its cross-section for each volume is 36 μm² per μm³ and ε is −0.35 + 11i for the polarisation that absorbs most. The sphere's plasmon needs ε₁ near −3.5 and a small ε₂.", "From 4.78 eV to 5.33 eV, ε₁ is negative for one polarisation and positive for another, and that is the widest of several such stretches. But to count as hyperbolic it has to be larger in size than ε₂ in both, and no such range is 0.05 eV wide. Within that stretch it comes nearest at 4.85 eV, where ε is −1.2 + 16i across c and 1.3 + 16i along c."]}, "run_times": {"this_property": ["r²SCAN single point with independent-particle optics (6 atoms, 588 k-points, 147-point k-mesh for the optics, 102 bands, k·p interpolation between the k-points): 52 s on 4 vCPUs (AMD EPYC)."]}}